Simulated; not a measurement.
{"formula": "Np2S3", "space_group": "Pnma", "property": "relaxed structure and formation energy", "method": {"name": "r²SCAN", "program": "dft", "known_error": "On compounds of Pa to Cm in our tests, with or without rVV10, it missed over 50 measured formation enthalpies by 0.07 to 0.08 eV per atom and 147 volumes by 2.2% on average."}, "notes": ["A learned potential took the relaxation's first steps, and DFT finished it. No distortion of lower symmetry was looked for, except any that an order of spins or orbitals brings, so the crystal may be unstable against one.", "The values with spin–orbit coupling rest on a further run, with no atom moved and the spins started along c. All the others leave it out. With Pa to Cm we haven't tested the coupling's effect on the formation energy against measurement, and it can differ much between functionals and between programs.", "The hull is built from a list of measured and predicted phases of these elements, in the same method. Most of those were relaxed by a learned potential and then loosely by DFT, which in a few left the potential's cell as it was.", "In our tests the cohesive energies of Th to Cm missed by up to 1 eV per atom.", "A label such as Np1 counts that element's sites, in the structure's order.", "The formation energy is relative to α-Np and orthorhombic S₈.", "A partly filled 5f shell has several states in r²SCAN, and a calculation can end in one that is up to 0.1 eV per atom above the lowest, with another gap and another ranking of the magnetic orders.", "The moments on neptunium are the spins alone, without the orbital moment, which opposes the spin and is usually as large or larger. The real moments on neptunium, and their order, may be quite different, or they may vanish.", "Neptunium has no stable isotope, so this crystal is radioactive.", "r²SCAN can give a metal moments that are too large, or that the real one lacks, and can choose the wrong order."], "caution": "Some of these results are doubtful; see the notes after them.", "structure": {"cell": {"a": 10.955, "b": 3.982, "c": 10.58}, "sites": [["Np", "4c", 0.0077, 0.25, 0.1863], ["Np", "4c", 0.192, 0.25, 0.5084], ["S", "4c", 0.1228, 0.25, 0.9467], ["S", "4c", 0.2713, 0.25, 0.2021], ["S", "4c", 0.4516, 0.25, 0.8715]], "relaxed_in": "r²SCAN", "before_relaxation": {"source": "a calculated one from the Materials Project", "space_group": "Pnma", "cell": {"a": 10.876, "b": 3.992, "c": 10.61}, "sites": [["Np", "4c", 0.0067, 0.25, 0.1868], ["Np", "4c", 0.191, 0.25, 0.505], ["S", "4c", 0.1212, 0.25, 0.9458], ["S", "4c", 0.2711, 0.25, 0.1996], ["S", "4c", 0.4519, 0.25, 0.8728]]}}, "values": {"formation_energy_eV_per_atom": -2.181, "energy_above_hull_meV_per_atom": 0, "cohesive_energy_eV_per_atom": 5.7, "band_gap_eV": 0.0, "states_at_fermi_level_per_eV_per_atom": 0.04, "unenhanced_sommerfeld_coefficient_mJ_per_K2_per_mol_of_atoms": 0.09, "density_g_per_cm3": 8.21, "volume_Å3_per_atom": 23.08, "magnetic_order": "ferromagnetic", "kind_of_order_is_decided_in_this_method": true, "net_moment_μB_per_formula_unit": 8.0, "formation_energy_with_spin_orbit_eV_per_atom": -2.097, "band_gap_with_spin_orbit_eV": 0.0, "states_at_fermi_level_with_spin_orbit_per_eV_per_atom": 0.19, "dimensions_of_bonding": 3, "is_polar": false, "nearest_neighbours_Å": {"Np–S": 2.83}, "neighbours": {"Np1": "7 S (5 at 2.83, 1 at 2.85 and 1 at 2.89 Å)", "Np2": "8 S (2 at 2.88, 5 at 2.92 and 1 at 3.36 Å)", "S1": "5 Np (3 at 2.83 and 2 at 2.92 Å)", "S2": "5 Np (4 at 2.85 to 2.89 and 1 at 3.36 Å)", "S3": "5 Np (2 at 2.83 and 3 at 2.92 Å)"}, "shortest_distances_of_other_pairs_Å": {"Np–Np": 3.96}, "lowest_mixture_of_other_formulas": [{"formula": "Np3S5", "space_group": "Pnma", "share_of_atoms": 0.533, "formation_energy_eV_per_atom": -2.105, "structure_is_from": "the Materials Project"}, {"formula": "Np3S4", "space_group": "I-43d", "share_of_atoms": 0.467, "formation_energy_eV_per_atom": -2.115, "structure_is_by_analogy": true}], "energy_above_that_mixture_meV_per_atom": -71}, "measured": ["Measured: density 8.9 g/cm³ (orthorhombic)."], "notes_on_the_results": {"notes": ["The states at the Fermi level are averaged over about 0.1 eV. Its bands overlap so little that this average may be what gives it most of them, so they and the Sommerfeld coefficient are only rough.", "Through its 7 S, Np1 shares faces with 2 Np, edges with 8 Np, and corners with 6 Np. Through its 8 S, Np2 shares faces with 4 Np, edges with 6 Np, and corners with 8 Np.", "Another structure of this formula, one built by analogy with a form of Pu₂S₃, in space group I-42d, lies 35 meV per atom above the crystal.", "The relaxed crystal is itself among the listed phases, one from the Materials Project, and the Materials Project or the COD lists a sample in its space group.", "Any gap is under 0.05 eV, as the valence and conduction bands touch or nearly do. They are at most 0.03 eV apart. r²SCAN puts the filled 5f levels of neptunium too high and the empty ones too low, which can close a gap, and then makes its magnetic order unreliable.", "With spin–orbit coupling it has no gap, as the valence and conduction bands, of both spins together, overlap by at least 0.02 eV.", "Its bands, in r²SCAN, touch or overlap only slightly, and that functional can close a real gap."]}, "run_times": {"relaxation_and_ground_state": ["r²SCAN single point (20 atoms, 24 k-points, spin-polarised): 7.9 min on 4 vCPUs (AMD EPYC).", "r²SCAN single point, 23 runs (spin-polarised): from 1.8 min (20 atoms, 96 k-points, light settings) to 34 min (40 atoms, 48 k-points, light settings) on 16 vCPUs (AMD EPYC), summing to 3.5 h.", "r²SCAN single point (40 atoms, 112 k-points, spin-polarised): 47 min on 32 vCPUs (Intel Xeon).", "r²SCAN relaxation, 3 runs (spin-polarised): from 9.5 min (20 atoms, 90 k-points, 9 steps) to 53 min (40 atoms, 112 k-points, 8 steps) on 16 vCPUs (AMD EPYC), summing to 79 min.", "r²SCAN single point with band energies, 2 runs (20 atoms, 224 k-points, spin-polarised): 23 min (bands at 4 k-points) and 25 min (bands at 117 k-points) on 16 vCPUs (AMD EPYC).", "r²SCAN single point with density of states (20 atoms, 48 k-points, 384-point k-mesh for the density of states, spin-polarised): 5.0 min on 16 vCPUs (AMD EPYC).", "r²SCAN+SOC single point with density of states (20 atoms, 48 k-points, 384-point k-mesh for the density of states): 20 min on 16 vCPUs (AMD EPYC).", "r²SCAN+SOC single point with band energies (20 atoms, 48 k-points, bands at 18 k-points): 17 min on 16 vCPUs (AMD EPYC).", "Together these used 127 vCPU-hours."]}}